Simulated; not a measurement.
{"formula": "C14H17ClO3S", "space_group": "P2_1", "property": "effective masses", "method": {"name": "r²SCAN+rVV10 without spin–orbit coupling or phonons, as the bare bands' conductivity masses, averaged over each edge's carriers at 300 K", "program": "The DFT code and BoltzTraP2 26.3.1"}, "notes": ["A carrier's mass is the harmonic mean over directions.", "The distance to the next band is the least at one k-point, among the states within 0.1 eV of the edge.", "A density-of-states mass gives the effective density of states at 300 K, and can lie under the conductivity mass where a band isn't parabolic.", "Values are capped at 50 mₑ. A heavier mass is only rough, and the interpolation's noise can make it far too light.", "Coordinates of k are in the reciprocal axes of the conventional cell.", "The remaining notes are on the crystal's structure and ground state.", "In a crystal of molecules, the gap in r²SCAN+rVV10 was typically 35 to 45% narrower than by G₀W₀ in our tests."], "caution": "Some of these results are doubtful; see the notes after them.", "structure": {"cell": {"a": 6.767, "b": 8.225, "c": 12.719, "beta": 98.34}, "sites": [["C", "2a", 0.0141, 0, 0.4111], ["C", "2a", 0.0292, 0.0223, 0.9209], ["C", "2a", 0.0247, 0.4247, 0.4962], ["C", "2a", 0.1406, 0.5675, 0.6591], ["C", "2a", 0.183, 0.9317, -0.0018], ["C", "2a", 0.2194, 0.4178, 0.4733], ["C", "2a", 0.2517, 0.0505, 0.0884], ["C", "2a", 0.3366, 0.5594, 0.6369], ["C", "2a", 0.3615, 0.8194, 0.2222], ["C", "2a", 0.375, 0.4856, 0.5429], ["C", "2a", 0.3885, 0.0931, 0.7219], ["C", "2a", 0.3941, 0.4483, 0.8704], ["C", "2a", 0.4122, 0.9817, 0.1738], ["C", "2a", 0.4897, 0.1963, 0.8117], ["H", "2a", 0.0958, 0.8717, 0.5585], ["H", "2a", 0.0989, 0.5529, 0.0402], ["H", "2a", 0.0953, 0.1298, 0.8904], ["H", "2a", 0.1104, 0.6279, 0.7307], ["H", "2a", 0.1102, 0.8262, 0.0287], ["H", "2a", 0.1651, 0.0094, 0.3927], ["H", "2a", 0.1225, 0.0861, 0.1255], ["H", "2a", 0.2072, 0.7833, 0.1961], ["H", "2a", 0.2505, 0.3588, 0.4013], ["H", "2a", 0.2853, 0.0068, 0.7495], ["H", "2a", 0.3091, 0.1698, 0.6593], ["H", "2a", 0.31, 0.1604, 0.0551], ["H", "2a", 0.3293, 0.7722, 0.924], ["H", "2a", 0.3817, 0.8263, 0.3087], ["H", "2a", 0.4448, 0.6208, 0.1216], ["H", "2a", 0.5033, 0.0241, 0.6892], ["H", "2a", 0.5264, 0.4816, 0.5244], ["O", "2a", 0.2927, 0.5458, 0.9105], ["O", "2a", 0.337, 0.295, 0.8535], ["O", "2a", 0.3512, 0.882, 0.9523], ["S", "2a", 0.4659, 0.1462, 0.2735], ["Cl", "2a", 0.0661, 0.402, 0.193]], "relaxed_in": "r²SCAN+rVV10", "starting_structure": "a measured one from the Crystallography Open Database"}, "values": {"electron_mass_mₑ": 22, "electron_masses_by_direction_mₑ": {"along b": 15, "along a": 17, "normal to the ab plane": "over 50"}, "electron_density_of_states_mass_mₑ": 9.8, "effective_density_of_conduction_states_at_300_K_per_cm3": 7.7e+20, "conduction_bottom_at": "zone-boundary point k = (0, 0, 0.5)", "distance_to_the_next_conduction_band_eV": 0.0, "hole_mass_mₑ": 11, "hole_masses_by_direction_mₑ": {"along a": 4.5, "along b": 35, "normal to the ab plane": "over 50"}, "hole_density_of_states_mass_mₑ": 8.3, "effective_density_of_valence_states_at_300_K_per_cm3": 6e+20, "valence_top_at": "zone-boundary point k = (0.5, 0, 0)", "distance_to_the_next_valence_band_eV": 0.0}, "ground_state": {"method": "r²SCAN+rVV10", "program": "dft", "energy_above_hull_meV_per_atom": 167, "magnetic_order": "none"}, "notes_on_the_results": {"notes": ["Electrons, whose edge lies at the zone-boundary point k = (0, 0, 0.5): 14.7 mₑ along b, 16.6 along a and 170 normal to the ab plane, with a harmonic mean of 22.3. Their density-of-states mass, with all bands and valleys, is 9.81 mₑ. At the edge's own wavevector, the next band lies 0.16 eV higher. Among the states within 0.1 eV of the edge, that vertical distance falls to zero.", "Holes, whose edge lies at the zone-boundary point k = (0.5, 0, 0): 4.50 mₑ along a, 35.2 along b and 91 normal to the ab plane, with a harmonic mean of 11.5. Their density-of-states mass, with all bands and valleys, is 8.31 mₑ. At the edge's own wavevector, the next band lies 0.07 eV lower. Among the states within 0.1 eV of the edge, that vertical distance falls to zero.", "HSE06 puts the conduction bottom at Γ, so the electrons' masses may differ from these."], "on_the_method": {"known_error": "We have no test on crystals of molecules or on bands as narrow as its electrons' and holes', whose masses depend strongly on the functional, and whose real carriers often hop as small polarons."}}, "run_times": {"this_property": ["r²SCAN+rVV10 single point with band energies, 4 runs (72 atoms, 18 k-points): from 30 s (bands at 30 k-points) to 4.9 min (bands at 320 k-points) on 16 vCPUs, summing to 9.5 min.", "BoltzTraP2, band interpolation and Boltzmann transport (72 atoms, 6 bands, 84 irreducible k-points): 4 s on 4 vCPUs (AMD EPYC).", "Together these used 2.5 vCPU-hours."]}}